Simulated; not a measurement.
{"formula": "C16H12Cl3NO4", "space_group": "P1", "property": "electric field gradients and quadrupole couplings", "method": {"name": "r²SCAN+rVV10", "program": "dft", "known_error": "In our tests on 74 crystals, 83 quadrupole couplings of various elements lay typically 10% from the measured ones, and within 25% four times in five, though small ones can be far off."}, "notes": ["The gradients are for atoms at rest. Vzz is the tensor's principal value of largest size. A coupling is the size of eQVzz/h, for the isotope's tabulated quadrupole moment Q (Stone, IAEA, INDC(NDS)-0833, 2021). A site's number counts its element's sites in the structure's order.", "Our tests had no ²H, and no ¹⁴N in a molecule. Where water or a CH₃, NH₃ or NH₄ group turns, a measured coupling is an average, and can be far smaller.", "The remaining notes are on the crystal's structure and ground state.", "In a crystal of molecules, the gap in r²SCAN+rVV10 was typically 35 to 45% narrower than by G₀W₀ in our tests."], "caution": "Some of these results are doubtful; see the notes after them.", "structure": {"cell": {"a": 6.973, "b": 9.855, "c": 11.918, "alpha": 83.78, "beta": 80.24, "gamma": 86.46}, "sites": [["C", "1a", 0, 0, 0], ["C", "1a", -0.0069, 0.1393, 0.9629], ["C", "1a", 0.0823, 0.1918, 0.8454], ["C", "1a", 0.248, 0.1307, 0.6674], ["C", "1a", 0.2762, 1.0075, 0.6002], ["C", "1a", 0.2808, 0.633, 0.6532], ["C", "1a", 0.2976, 0.5167, 0.5954], ["C", "1a", 0.3181, 0.9141, 0.2415], ["C", "1a", 0.3474, 0.877, 0.6648], ["C", "1a", 0.3663, 0.7527, 0.6014], ["C", "1a", 0.3598, 0.0369, 0.1753], ["C", "1a", 0.3734, 0.7933, 0.1929], ["C", "1a", 0.3742, 0.5636, 0.0333], ["C", "1a", 0.4015, 0.5218, 0.4852], ["C", "1a", 0.4399, 0.4333, 0.9793], ["C", "1a", 0.4528, 0.0408, 0.0627], ["C", "1a", 0.4716, 0.755, 0.491], ["C", "1a", 0.4705, 0.7941, 0.0807], ["C", "1a", 0.4911, 0.6396, 0.4326], ["C", "1a", 0.5089, 0.9186, 0.0159], ["C", "1a", 0.5352, 0.6626, 0.0308], ["C", "1a", 0.612, 0.3618, 0.8073], ["C", "1a", 0.7216, 0.4029, 0.6918], ["C", "1a", 0.7707, 0.5376, 0.6557], ["C", "1a", 0.7704, 0.3005, 0.6181], ["C", "1a", 0.8357, 0.191, 0.1504], ["C", "1a", 0.8512, 0.0523, 0.1859], ["C", "1a", 0.863, 0.5713, 0.5447], ["C", "1a", 0.8591, 0.3333, 0.5063], ["C", "1a", 0.9012, 0.4687, 0.4716], ["C", "1a", 0.9102, 0.2343, 0.038], ["C", "1a", 0.9308, 0.9554, 0.1129], ["H", "1a", 0.0651, 0.9271, 0.9417], ["H", "1a", 0.169, 0.2129, 0.6233], ["H", "1a", 0.2003, 0.6288, 0.7395], ["H", "1a", 0.2298, 0.4246, 0.637], ["H", "1a", 0.2555, 0.8587, 0.7478], ["H", "1a", 0.2412, 0.9127, 0.3286], ["H", "1a", 0.3, 0.5373, 0.1206], ["H", "1a", 0.3147, 0.3763, 0.9709], ["H", "1a", 0.3391, 0.6975, 0.2435], ["H", "1a", 0.375, 0.0327, 0.5202], ["H", "1a", 0.3887, 0.1662, 0.678], ["H", "1a", 0.4825, 0.1368, 0.0112], ["H", "1a", 0.5453, 0.8458, 0.4513], ["H", "1a", 0.5308, 0.37, 0.0323], ["H", "1a", 0.5766, 0.6406, 0.3477], ["H", "1a", 0.5824, 0.9215, 0.9279], ["H", "1a", 0.6125, 0.6819, 0.9436], ["H", "1a", 0.7335, 0.6164, 0.7132], ["H", "1a", 0.7355, 0.1959, 0.6486], ["H", "1a", 0.7732, 0.2624, 0.2108], ["H", "1a", 0.9005, 0.6752, 0.5136], ["H", "1a", 0.8925, 0.2567, 0.4466], ["H", "1a", 0.9078, 0.3421, 0.0078], ["H", "1a", 0.9392, 0.8484, 0.1446], ["O", "1a", -0.0157, 0.421, 0.2834], ["O", "1a", 0.0431, 0.6212, 0.325], ["O", "1a", 0.1046, 0.3117, 0.8135], ["O", "1a", 0.1396, 0.0908, 0.7785], ["O", "1a", 0.5518, 0.4682, 0.8678], ["O", "1a", 0.5771, 0.2444, 0.8428], ["O", "1a", 0.6891, 0.0863, 0.3675], ["O", "1a", 0.836, 0.8894, 0.3404], ["N", "1a", 0.7869, 0.0061, 0.3064], ["N", "1a", 0.9828, 0.5061, 0.3517], ["Cl", "1a", 0.046, 0.9722, 0.5606], ["Cl", "1a", 0.1905, 0.6538, 0.9593], ["Cl", "1a", 0.2893, 0.189, 0.2347], ["Cl", "1a", 0.4209, 0.3779, 0.411], ["Cl", "1a", 0.5867, 0.9112, 0.6967], ["Cl", "1a", 0.7132, 0.5722, 0.1119]], "relaxed_in": "r²SCAN+rVV10", "starting_structure": "a measured one from the Crystallography Open Database"}, "values": {"sites": {"C1": {"Vzz_1e21_V_per_m2": 3.24, "asymmetry": 0.12}, "C2": {"Vzz_1e21_V_per_m2": 2.54, "asymmetry": 0.63}, "C3": {"Vzz_1e21_V_per_m2": -3.45, "asymmetry": 0.85}, "C4": {"Vzz_1e21_V_per_m2": 4.57, "asymmetry": 0.31}, "C5": {"Vzz_1e21_V_per_m2": 4.29, "asymmetry": 0.33}, "C6": {"Vzz_1e21_V_per_m2": 2.99, "asymmetry": 0.04}, "C7": {"Vzz_1e21_V_per_m2": 2.7, "asymmetry": 0.24}, "C8": {"Vzz_1e21_V_per_m2": 2.62, "asymmetry": 0.24}, "C9": {"Vzz_1e21_V_per_m2": 4.56, "asymmetry": 0.29}, "C10": {"Vzz_1e21_V_per_m2": 2.1, "asymmetry": 0.84}, "C11": {"Vzz_1e21_V_per_m2": -3.63, "asymmetry": 0.62}, "C12": {"Vzz_1e21_V_per_m2": 3.08, "asymmetry": 0.06}, "C13": {"Vzz_1e21_V_per_m2": 4.49, "asymmetry": 0.31}, "C14": {"Vzz_1e21_V_per_m2": -3.61, "asymmetry": 0.65}, "C15": {"Vzz_1e21_V_per_m2": 4.59, "asymmetry": 0.31}, "C16": {"Vzz_1e21_V_per_m2": 2.7, "asymmetry": 0.29}, "C17": {"Vzz_1e21_V_per_m2": 2.98, "asymmetry": 0.06}, "C18": {"Vzz_1e21_V_per_m2": 2.04, "asymmetry": 0.89}, "C19": {"Vzz_1e21_V_per_m2": 2.57, "asymmetry": 0.25}, "C20": {"Vzz_1e21_V_per_m2": 2.99, "asymmetry": 0.06}, "C21": {"Vzz_1e21_V_per_m2": 4.45, "asymmetry": 0.29}, "C22": {"Vzz_1e21_V_per_m2": -3.46, "asymmetry": 0.86}, "C23": {"Vzz_1e21_V_per_m2": 2.57, "asymmetry": 0.64}, "C24": {"Vzz_1e21_V_per_m2": 3.14, "asymmetry": 0.11}, "C25": {"Vzz_1e21_V_per_m2": 3.23, "asymmetry": 0.13}, "C26": {"Vzz_1e21_V_per_m2": 3.38, "asymmetry": 0.27}, "C27": {"Vzz_1e21_V_per_m2": -3.2, "asymmetry": 0.55}, "C28": {"Vzz_1e21_V_per_m2": 3.41, "asymmetry": 0.27}, "C29": {"Vzz_1e21_V_per_m2": 3.4, "asymmetry": 0.25}, "C30": {"Vzz_1e21_V_per_m2": -3.15, "asymmetry": 0.58}, "C31": {"Vzz_1e21_V_per_m2": 3.27, "asymmetry": 0.11}, "C32": {"Vzz_1e21_V_per_m2": 3.37, "asymmetry": 0.27}, "H1": {"Vzz_1e21_V_per_m2": 2.91, "asymmetry": 0.05, "isotope": "2H", "quadrupole_coupling_size_MHz": 0.201, "highest_NQR_line_MHz": 0.154}, "H2": {"Vzz_1e21_V_per_m2": 2.69, "asymmetry": 0.06, "isotope": "2H", "quadrupole_coupling_size_MHz": 0.186, "highest_NQR_line_MHz": 0.142}, "H3": {"Vzz_1e21_V_per_m2": 2.86, "asymmetry": 0.07, "isotope": "2H", "quadrupole_coupling_size_MHz": 0.198, "highest_NQR_line_MHz": 0.152}, "H4": {"Vzz_1e21_V_per_m2": 2.84, "asymmetry": 0.06, "isotope": "2H", "quadrupole_coupling_size_MHz": 0.196, "highest_NQR_line_MHz": 0.15}, "H5": {"Vzz_1e21_V_per_m2": 2.71, "asymmetry": 0.02, "isotope": "2H", "quadrupole_coupling_size_MHz": 0.187, "highest_NQR_line_MHz": 0.141}, "H6": {"Vzz_1e21_V_per_m2": 2.84, "asymmetry": 0.06, "isotope": "2H", "quadrupole_coupling_size_MHz": 0.196, "highest_NQR_line_MHz": 0.15}, "H7": {"Vzz_1e21_V_per_m2": 2.61, "asymmetry": 0.02, "isotope": "2H", "quadrupole_coupling_size_MHz": 0.18, "highest_NQR_line_MHz": 0.136}, "H8": {"Vzz_1e21_V_per_m2": 2.65, "asymmetry": 0.07, "isotope": "2H", "quadrupole_coupling_size_MHz": 0.183, "highest_NQR_line_MHz": 0.141}, "H9": {"Vzz_1e21_V_per_m2": 2.87, "asymmetry": 0.07, "isotope": "2H", "quadrupole_coupling_size_MHz": 0.198, "highest_NQR_line_MHz": 0.152}, "H10": {"Vzz_1e21_V_per_m2": 2.61, "asymmetry": 0.01, "isotope": "2H", "quadrupole_coupling_size_MHz": 0.18, "highest_NQR_line_MHz": 0.136}, "H11": {"Vzz_1e21_V_per_m2": 2.64, "asymmetry": 0.07, "isotope": "2H", "quadrupole_coupling_size_MHz": 0.183, "highest_NQR_line_MHz": 0.14}, "H12": {"Vzz_1e21_V_per_m2": 2.81, "asymmetry": 0.06, "isotope": "2H", "quadrupole_coupling_size_MHz": 0.194, "highest_NQR_line_MHz": 0.148}, "H13": {"Vzz_1e21_V_per_m2": 2.84, "asymmetry": 0.07, "isotope": "2H", "quadrupole_coupling_size_MHz": 0.196, "highest_NQR_line_MHz": 0.151}, "H14": {"Vzz_1e21_V_per_m2": 2.65, "asymmetry": 0.08, "isotope": "2H", "quadrupole_coupling_size_MHz": 0.183, "highest_NQR_line_MHz": 0.141}, "H15": {"Vzz_1e21_V_per_m2": 2.84, "asymmetry": 0.05, "isotope": "2H", "quadrupole_coupling_size_MHz": 0.196, "highest_NQR_line_MHz": 0.15}, "H16": {"Vzz_1e21_V_per_m2": 2.84, "asymmetry": 0.07, "isotope": "2H", "quadrupole_coupling_size_MHz": 0.196, "highest_NQR_line_MHz": 0.151}, "H17": {"Vzz_1e21_V_per_m2": 2.69, "asymmetry": 0.02, "isotope": "2H", "quadrupole_coupling_size_MHz": 0.186, "highest_NQR_line_MHz": 0.14}, "H18": {"Vzz_1e21_V_per_m2": 2.88, "asymmetry": 0.05, "isotope": "2H", "quadrupole_coupling_size_MHz": 0.199, "highest_NQR_line_MHz": 0.152}, "H19": {"Vzz_1e21_V_per_m2": 2.82, "asymmetry": 0.04, "isotope": "2H", "quadrupole_coupling_size_MHz": 0.195, "highest_NQR_line_MHz": 0.148}, "H20": {"Vzz_1e21_V_per_m2": 2.83, "asymmetry": 0.05, "isotope": "2H", "quadrupole_coupling_size_MHz": 0.196, "highest_NQR_line_MHz": 0.149}, "H21": {"Vzz_1e21_V_per_m2": 2.82, "asymmetry": 0.04, "isotope": "2H", "quadrupole_coupling_size_MHz": 0.195, "highest_NQR_line_MHz": 0.148}, "H22": {"Vzz_1e21_V_per_m2": 2.85, "asymmetry": 0.04, "isotope": "2H", "quadrupole_coupling_size_MHz": 0.197, "highest_NQR_line_MHz": 0.15}, "H23": {"Vzz_1e21_V_per_m2": 2.81, "asymmetry": 0.04, "isotope": "2H", "quadrupole_coupling_size_MHz": 0.194, "highest_NQR_line_MHz": 0.147}, "H24": {"Vzz_1e21_V_per_m2": 2.82, "asymmetry": 0.04, "isotope": "2H", "quadrupole_coupling_size_MHz": 0.195, "highest_NQR_line_MHz": 0.148}, "O1": {"Vzz_1e21_V_per_m2": -22.1, "asymmetry": 0.66, "isotope": "17O", "quadrupole_coupling_size_MHz": 13.7, "highest_NQR_line_MHz": 3.83}, "O2": {"Vzz_1e21_V_per_m2": -22.4, "asymmetry": 0.62, "isotope": "17O", "quadrupole_coupling_size_MHz": 13.9, "highest_NQR_line_MHz": 3.91}, "O3": {"Vzz_1e21_V_per_m2": -14.9, "asymmetry": 0.02, "isotope": "17O", "quadrupole_coupling_size_MHz": 9.22, "highest_NQR_line_MHz": 2.77}, "O4": {"Vzz_1e21_V_per_m2": 15.8, "asymmetry": 0.39, "isotope": "17O", "quadrupole_coupling_size_MHz": 9.76, "highest_NQR_line_MHz": 2.85}, "O5": {"Vzz_1e21_V_per_m2": 15.7, "asymmetry": 0.39, "isotope": "17O", "quadrupole_coupling_size_MHz": 9.7, "highest_NQR_line_MHz": 2.83}, "O6": {"Vzz_1e21_V_per_m2": -15.0, "asymmetry": 0.03, "isotope": "17O", "quadrupole_coupling_size_MHz": 9.28, "highest_NQR_line_MHz": 2.78}, "O7": {"Vzz_1e21_V_per_m2": -22.3, "asymmetry": 0.66, "isotope": "17O", "quadrupole_coupling_size_MHz": 13.8, "highest_NQR_line_MHz": 3.86}, "O8": {"Vzz_1e21_V_per_m2": -22.6, "asymmetry": 0.61, "isotope": "17O", "quadrupole_coupling_size_MHz": 14.0, "highest_NQR_line_MHz": 3.95}, "N1": {"Vzz_1e21_V_per_m2": -2.5, "asymmetry": 0.03, "isotope": "14N", "quadrupole_coupling_size_MHz": 1.24, "highest_NQR_line_MHz": 0.938}, "N2": {"Vzz_1e21_V_per_m2": -2.43, "asymmetry": 0.01, "isotope": "14N", "quadrupole_coupling_size_MHz": 1.2, "highest_NQR_line_MHz": 0.905}, "Cl1": {"Vzz_1e21_V_per_m2": 35.7, "asymmetry": 0.03, "Vzz_axis": "towards a neighbouring C", "isotope": "35Cl", "quadrupole_coupling_size_MHz": 70.5, "highest_NQR_line_MHz": 35.3}, "Cl2": {"Vzz_1e21_V_per_m2": 35.5, "asymmetry": 0.03, "Vzz_axis": "towards a neighbouring C", "isotope": "35Cl", "quadrupole_coupling_size_MHz": 70.2, "highest_NQR_line_MHz": 35.1}, "Cl3": {"Vzz_1e21_V_per_m2": 34.4, "asymmetry": 0.09, "Vzz_axis": "towards a neighbouring C", "isotope": "35Cl", "quadrupole_coupling_size_MHz": 67.9, "highest_NQR_line_MHz": 34.0}, "Cl4": {"Vzz_1e21_V_per_m2": 34.3, "asymmetry": 0.11, "Vzz_axis": "towards a neighbouring C", "isotope": "35Cl", "quadrupole_coupling_size_MHz": 67.7, "highest_NQR_line_MHz": 33.9}, "Cl5": {"Vzz_1e21_V_per_m2": 34.8, "asymmetry": 0.05, "Vzz_axis": "towards a neighbouring C", "isotope": "35Cl", "quadrupole_coupling_size_MHz": 68.7, "highest_NQR_line_MHz": 34.4}, "Cl6": {"Vzz_1e21_V_per_m2": 35.3, "asymmetry": 0.01, "Vzz_axis": "towards a neighbouring C", "isotope": "35Cl", "quadrupole_coupling_size_MHz": 69.8, "highest_NQR_line_MHz": 34.9}}}, "ground_state": {"method": "r²SCAN+rVV10", "program": "dft", "energy_above_hull_meV_per_atom": 351, "magnetic_order": "none"}, "notes_on_the_results": {"notes": ["By Löwdin's projections, Cl1's p orbital along the axis of Vzz holds 1.28 electrons, and the two across it 1.96 each on average; Cl2's p orbital along the axis of Vzz holds 1.29 electrons, and the two across it 1.96 each on average; Cl6's p orbital along the axis of Vzz holds 1.29 electrons, and the two across it 1.96 each on average. These counts move charge from anions to cations, so they compare only between sites with like neighbours, and to about 0.03 electron. In our tests such counts followed large changes of a gradient, but not always those of about 10%.", "Where the asymmetry is near 1, Vzz's sign and axis say little.", "The remaining notes are on the crystal's structure and ground state.", "Its volume ends 8% smaller than in the measured structure from which it began. The calculation leaves out thermal and zero-point expansion."]}, "run_times": {"this_property": ["r²SCAN+rVV10 single point with electric field gradients (72 atoms, 60 k-points): 47 s on 16 vCPUs (AMD EPYC).", "r²SCAN+rVV10 single point (72 atoms, 60 k-points): 74 s on 16 vCPUs (AMD EPYC).", "Together these used 32 vCPU-minutes."]}}